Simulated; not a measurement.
{"formula": "Mg2Ni2Cu", "space_group": "P4/mbm", "property": "orbital make-up of the electronic states", "method": {"name": "r²SCAN, with Löwdin's projections of the states", "program": "our DFT code", "known_error": "In our tests on 61 crystals, our DFT code and VASP agreed within 0.05 eV on a centre and 1 point on a share nine times in ten, but another choice of orbitals often changes a share by 10 to 60% of itself, and typically moves a centre by 0.1 eV, or by 0.3 for an early metal's d and 0.7 for a metal's p."}, "notes": ["Our DFT code projects the states on free atoms' orbitals, made orthogonal by Löwdin's method, and our own script averages over energy, so counts and shares are approximate.", "A shell's centre is the mean energy of the middle 80% of its filled states, over all its element's atoms, and its marks are the means around their 10% and 90% points. Its count includes its share of the bonds, so a formally empty shell has one too.", "Energies are from the Fermi level, and states are counted down to −12 eV. A shell may have gaps between its marks, so its centre is a mean and needn't be a level. Weight in a distant band can pull a mark far out, and the centre too.", "Densities of states are of both spins, and are converged to about 5%, except beside narrow peaks and in dips. Those at the Fermi level are averaged over about 0.1 eV, so beside a steep edge they take in its tail."], "caution": "Some of these results are doubtful; see the notes after them.", "values": {"filled_shells": {"Ni 3d": {"electrons_per_atom": 9.1, "centre_eV": -1.84, "lower_mark_eV": -3.3, "upper_mark_eV": -0.8}, "Cu 3d": {"electrons_per_atom": 9.8, "centre_eV": -3.02, "lower_mark_eV": -3.8, "upper_mark_eV": -1.5}}, "states_at_the_fermi_level_per_eV_per_atom": 0.25, "mean_states_per_eV_per_atom_in_ranges_from_the_fermi_level": {"−1.5 to 0 eV": 1.29, "−0.3 to 0 eV": 0.23, "0 to 0.3 eV": 0.37, "0 to 1.5 eV": 0.38}, "shares_at_the_fermi_level_percent": {"Ni 3d": 44, "Cu 3d": 5, "the rest": 50}, "states_at_the_fermi_level_per_eV_per_atom_of_its_element": {"Ni 3d": 0.28, "Cu 3d": 0.064}}, "structure": {"cell": {"a": 6.058, "c": 3.883}, "sites": [["Mg", "4g", 0.1736, 0.6736, 0], ["Ni", "4h", 0.3691, 0.8691, 0.5], ["Cu", "2b", 0, 0, 0.5]], "relaxed_in": "r²SCAN", "starting_structure": "a calculated one from the Alexandria database"}, "ground_state": {"method": "r²SCAN", "program": "our DFT code", "energy_above_hull_meV_per_atom": 97, "magnetic_order": "none"}, "notes_on_the_results": {"notes": ["Within 1.5 eV of the Fermi level the density of states, per eV and atom and averaged over about 0.1 eV, is highest (3.16) at −1.20 eV. It stays above half of that from −2.38 to −1.02 eV, which reaches beyond those 1.5 eV. Within 1.5 eV of the Fermi level it is lowest (0.23) at −0.20 eV.", "The rest of the states lies in shells that aren't named, such as most elements' outer s, or in no orbital, as between the atoms. At the Fermi level it is so large that the named shells are a poor description. Most metals' empty p shells aren't projected on, so their neighbours' counts and shares take in part of that weight."]}, "run_times": {"this_property": ["Our DFT code, r²SCAN single point with density of states (10 atoms, 324 k-points, 2,057-point k-mesh for the density of states): 11 s on 16 vCPUs (AMD EPYC)."]}}